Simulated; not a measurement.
{"material": "amorphous SiO₂/largely crystalline HfO₂ with an oxide layer of Sm, at 3.6×10¹⁴ cations/cm²", "family": "thinner and thicker dipole layers between amorphous silica and largely crystalline hafnia", "design": {"dopant": "Sm", "codopant": null, "share": 50, "cations": 4}, "added_cations_1e14_per_cm2": {"Sm": 3.63}, "method": "Learned potentials made this structure. NEP89 quenched the two films, and PET-MAD relaxed them, and then, with every mass set to 25 u, melted the middle of the stack at 5000 K, held it at 3200 K for 4.5 ps, cooled it to 1400 K in 9 ps and then to 100 K, and relaxed it. r²SCAN in our DFT code at 500 eV (PAW, Γ point, dipole correction) then relaxed it for up to 12 steps, towards 0.12 eV/Å. Atoms tagged 0 stayed where the potentials put them, and those tagged 2 moved as one body. The undoped stacks' and crystalline oxides' values were calculated beforehand in our DFT code, with the same PAW files. A threshold shift is the vacuum step of a blank, which is the same stack with a layer of HfO₂, less this stack's. The learned potential is poor for open 4f shells, so it melted Y in place of Sm, and only the DFT relaxation tells the two apart. There Sm is trivalent, with its 4f electrons held in the core, so their levels are left out of the gap. The blank's layer has as many cations as this one. What HSE06 adds to the blank is taken from a blank with eight. No cell was tested for whether bonds still join the silica to the hafnia.", "check_against_measurements": "At this dose the method failed its check. With La, Al and Y, mean shifts from the blank were 0.165 V off, where predicting no shift gives 0.166, though the three came out in the measured order. From the stack with no layer, which wasn't the check's zero, they were 0.05 V off. The measured values were interpolated or scaled from other doses, and the other elements and quantities are unchecked at this one. No measured shift was compared for Sm.", "limits": "There is no silicon channel, gate metal or fixed charge, and the layer was put at the interface by hand. The potentials have no explicit long-range electrostatics. PET-MAD's energies favour large dipoles more than r²SCAN's do, so it probably exaggerates differences between layers. The slab's free faces can set its gap. The melt's height is fixed by an assumed volume for each oxide, which the added thickness mostly repeats.", "note": "This is one small glass. Its step scatters from glass to glass by 0.6 to 1.2 V, depending on the layer, so only the mean of many is a prediction. A state's shares are as our DFT code divides it among the atoms, and another division would give other shares.", "caution": "Some of these results are doubtful; see the notes after them.", "zero_of_the_shifts": "The blank only adds HfO₂ to HfO₂, which should shift nothing, yet its vacuum step lies 0.21 ± 0.05 V from that of the stack with no layer, for an unknown cause. So the zero of these shifts is unsure by about that much, and those from the blank were mostly more negative than the measured ones.", "threshold_shift_of_all_cells_V": {"mean": -0.344, "standard_error": 0.074, "cells": 128, "mean_from_the_stack_with_no_layer": -0.13}, "r2SCAN": {"vacuum_step_hafnia_less_silica_eV": 0.723, "slab_gap_eV": 2.983, "highest_filled_state_shares": {"O": 0.95, "Si": 0.0, "Hf": 0.04, "Sm": 0.0}, "lowest_empty_state_shares": {"O": 0.57, "Si": 0.43, "Hf": 0.0, "Sm": 0.0}, "threshold_shift_V": -2.146, "largest_force_left_eV_per_angstrom": 0.201, "dopants": {"Sm": {"effective_coordination_number": 5.08, "oxygen_bond_angstrom": 2.314, "share_of_its_oxygens_on_Si": 0.59, "share_of_its_oxygens_on_Hf": 0.59}}, "Si_O_Si_bridges": 40, "oxygens_on_one_Si": 16, "O_O_bonds": 0}, "HSE06_on_that_structure": {"vacuum_step_hafnia_less_silica_eV": 0.633, "slab_gap_eV": 3.942}, "structure_from_the_learned_potentials": {"cell_angstrom": [10.5, 10.5, 28.0], "elements": "O Si Si Si O O O Si O O O O O O O Si O O Si Si O O Si O O Si O O Si O Si O Si O Si O O O Si O O O O O Si Si O O O Si O O O O Si O O Si O O O O O Si O Si O Si Si Si O O O O Hf O O O Hf Hf O Hf O Hf Hf O O Hf O O O O Hf O O O O Hf Hf O O O Hf O O Hf O O O O Hf O Hf Hf O O Hf Hf Hf O O O O O O O O O Hf O O Hf Hf Hf Hf O O O O Hf O O O O Sm O Sm Sm O O O O Sm O", "tags": "0001010110010101001110110111000101111000000100001001010101111010110001011212121111122222121211121222222211212221121212112122121111212212112221111111111111", "positions_angstrom": [[7.743, 0.365, 5.611], [9.655, 6.299, 8.229], [7.18, 1.645, 6.486], [0.008, 7.955, 10.384], [1.966, 5.513, 5.813], [2.888, 4.155, 9.708], [10.245, 7.582, 7.444], [2.771, 7.892, 9.174], [1.491, 0.438, 11.182], [6.762, 8.245, 5.416], [7.498, 1.3, 8.064], [6.988, 1.748, 11.389], [8.402, 5.485, 7.579], [4.569, 0.318, 11.529], [0.429, 5.288, 8.151], [7.891, 10.426, 13.855], [3.124, 0.401, 6.837], [3.268, 7.054, 7.575], [9.338, 7.745, 13.22], [2.624, 4.122, 11.324], [9.078, 3.406, 12.047], [9.973, 4.476, 5.859], [0.128, 3.618, 12.588], [8.135, 6.768, 12.885], [5.882, 6.712, 7.404], [3.414, 5.579, 13.77], [10.331, 9.454, 9.778], [6.935, 10.035, 10.195], [1.796, 0.036, 7.707], [5.55, 1.588, 6.286], [4.544, 6.226, 8.162], [1.529, 7.339, 9.988], [3.195, 3.532, 8.254], [9.442, 6.895, 9.705], [8.565, 1.904, 11.744], [8.922, 9.249, 13.602], [8.676, 1.253, 13.265], [1.057, 1.199, 8.602], [6.973, 10.341, 8.613], [4.412, 6.795, 5.277], [4.245, 4.676, 7.779], [9.366, 8.758, 5.425], [4.045, 2.17, 8.362], [2.957, 5.47, 12.191], [7.913, 9.271, 6.005], [8.308, 4.665, 6.182], [7.144, 5.593, 5.378], [2.264, 9.379, 8.753], [3.383, 2.934, 12.029], [2.872, 6.86, 5.997], [5.365, 10.351, 8.255], [4.191, 7.094, 9.574], [7.734, 9.245, 7.654], [1.131, 9.271, 17.321], [6.051, 6.814, 5.792], [9.524, 1.293, 10.569], [7.751, 3.126, 6.156], [6.147, 0.312, 11.478], [6.464, 7.602, 15.308], [3.114, 0.008, 14.874], [10.426, 4.703, 13.789], [1.903, 3.441, 7.242], [10.392, 7.864, 11.963], [0.908, 4.65, 6.719], [0.992, 4.039, 11.316], [2.05, 7.891, 17.813], [0.64, 10.018, 6.736], [0.274, 8.526, 6.245], [4.538, 0.976, 7.404], [0.374, 0.511, 10.076], [1.712, 7.989, 5.607], [6.58, 10.129, 12.926], [3.378, 2.322, 16.839], [2.213, 5.766, 20.902], [10.149, 2.233, 18.499], [10.186, 2.271, 20.695], [8.712, 2.151, 16.989], [2.214, 9.267, 20.905], [4.689, 2.2, 18.561], [4.826, 5.634, 18.562], [8.844, 0.642, 18.878], [10.325, 5.634, 18.37], [10.155, 7.299, 14.545], [3.679, 9.265, 22.302], [6.344, 0.522, 21.2], [7.459, 2.274, 20.903], [4.931, 5.772, 20.718], [6.344, 7.52, 21.201], [3.621, 3.93, 18.825], [4.974, 0.519, 22.675], [0.376, 4.491, 16.462], [7.789, 4.022, 22.719], [10.098, 9.513, 18.658], [8.845, 6.494, 17.472], [1.046, 3.936, 18.886], [7.456, 9.272, 20.905], [0.707, 2.32, 13.386], [3.679, 2.265, 22.302], [8.936, 2.27, 22.283], [10.228, 7.521, 22.65], [7.788, 0.523, 22.718], [10.184, 5.77, 20.695], [3.678, 5.766, 22.3], [4.931, 9.271, 20.719], [0.764, 1.731, 16.692], [2.372, 0.466, 16.683], [2.531, 7.515, 22.719], [8.483, 9.124, 17.506], [2.531, 4.016, 22.718], [4.974, 7.517, 22.675], [1.099, 0.516, 21.183], [6.354, 5.627, 17.14], [0.951, 5.968, 15.054], [1.099, 4.015, 21.18], [3.27, 7.546, 18.935], [2.531, 0.515, 22.723], [7.436, 3.874, 17.354], [8.936, 5.769, 22.283], [2.461, 4.074, 17.081], [6.11, 3.989, 19.081], [10.229, 4.017, 22.651], [0.694, 7.597, 19.055], [10.226, 0.52, 22.651], [4.974, 4.019, 22.676], [6.016, 7.513, 18.954], [4.932, 2.272, 20.719], [6.036, 0.466, 19.087], [5.866, 9.398, 17.046], [4.64, 9.211, 18.616], [6.167, 2.239, 17.188], [2.214, 2.264, 20.904], [7.165, 7.59, 17.169], [1.098, 7.517, 21.18], [8.935, 9.27, 22.283], [7.378, 0.482, 17.376], [7.458, 5.771, 20.904], [1.395, 6.583, 17.031], [8.991, 4.046, 18.65], [7.789, 7.52, 22.717], [6.344, 4.021, 21.201], [10.184, 9.27, 20.695], [3.542, 0.4, 18.402], [0.852, 0.599, 19.107], [2.542, 4.57, 14.768], [7.017, 5.719, 14.316], [7.556, 0.258, 15.369], [4.406, 8.518, 15.052], [9.816, 2.795, 15.159], [7.991, 4.114, 15.432], [4.986, 5.593, 13.875], [3.732, 5.553, 16.94], [3.341, 8.664, 16.887], [2.791, 1.071, 12.693], [2.768, 7.022, 14.338]]}, "structure_after_r2SCAN": {"cell_angstrom": [10.5, 10.5, 28.0], "elements": "O Si Si Si O O O Si O O O O O O O Si O O Si Si O O Si O O Si O O Si O Si O Si O Si O O O Si O O O O O Si Si O O O Si O O O O Si O O Si O O O O O Si O Si O Si Si Si O O O O Hf O O O Hf Hf O Hf O Hf Hf O O Hf O O O O Hf O O O O Hf Hf O O O Hf O O Hf O O O O Hf O Hf Hf O O Hf Hf Hf O O O O O O O O O Hf O O Hf Hf Hf Hf O O O O Hf O O O O Sm O Sm Sm O O O O Sm O", "tags": "0001010110010101001110110111000101111000000100001001010101111010110001011212121111122222121211121222222211212221121212112122121111212212112221111111111111", "positions_angstrom": [[7.743, 0.365, 5.611], [9.655, 6.299, 8.229], [7.18, 1.645, 6.486], [0.033, 7.933, 10.372], [1.966, 5.513, 5.813], [2.906, 4.202, 9.671], [10.245, 7.582, 7.444], [2.79, 7.901, 9.178], [1.48, 0.364, 11.133], [6.762, 8.245, 5.416], [7.498, 1.3, 8.064], [7.025, 1.864, 11.237], [8.402, 5.485, 7.579], [4.629, 0.408, 11.42], [0.429, 5.288, 8.151], [8.049, 10.556, 13.696], [3.124, 0.401, 6.837], [3.268, 7.054, 7.575], [9.333, 7.803, 13.105], [2.71, 4.302, 11.288], [9.145, 3.546, 11.738], [9.973, 4.476, 5.859], [0.145, 3.817, 12.395], [8.135, 6.874, 12.629], [5.882, 6.712, 7.404], [3.366, 5.962, 13.63], [10.308, 9.424, 9.75], [6.981, 10.065, 10.193], [1.796, 0.036, 7.707], [5.55, 1.588, 6.286], [4.544, 6.226, 8.162], [1.539, 7.32, 9.938], [3.195, 3.532, 8.254], [9.448, 6.888, 9.702], [8.617, 2.033, 11.539], [9.025, 9.377, 13.28], [8.766, 1.393, 13.042], [1.057, 1.199, 8.602], [6.973, 10.341, 8.613], [4.412, 6.795, 5.277], [4.245, 4.676, 7.779], [9.366, 8.758, 5.425], [4.045, 2.17, 8.362], [3.233, 5.66, 12.02], [7.913, 9.271, 6.005], [8.308, 4.665, 6.182], [7.144, 5.593, 5.378], [2.264, 9.379, 8.753], [3.437, 3.096, 11.986], [2.872, 6.86, 5.997], [5.365, 10.351, 8.255], [4.221, 7.122, 9.555], [7.734, 9.245, 7.654], [1.387, 9.243, 17.096], [6.051, 6.814, 5.792], [9.534, 1.33, 10.4], [7.751, 3.126, 6.156], [6.198, 0.424, 11.421], [6.912, 7.762, 15.095], [3.262, 0.123, 14.767], [10.394, 4.804, 13.65], [1.903, 3.441, 7.242], [10.511, 7.81, 11.95], [0.908, 4.65, 6.719], [1.084, 4.42, 11.271], [2.329, 7.887, 17.615], [0.64, 10.018, 6.736], [0.274, 8.526, 6.245], [4.538, 0.976, 7.404], [0.369, 0.477, 10.035], [1.712, 7.989, 5.607], [6.628, 10.314, 12.909], [3.463, 2.429, 16.677], [2.477, 5.813, 20.689], [10.38, 2.292, 18.325], [10.45, 2.318, 20.483], [8.854, 2.244, 16.937], [2.478, 9.313, 20.692], [4.86, 2.292, 18.359], [5.08, 5.744, 18.34], [9.121, 0.677, 18.734], [10.551, 5.664, 18.249], [9.954, 7.347, 14.532], [3.944, 9.312, 22.09], [6.608, 0.569, 20.988], [7.723, 2.32, 20.69], [5.195, 5.818, 20.506], [6.608, 7.567, 20.988], [3.851, 4.068, 18.598], [5.238, 0.566, 22.462], [0.534, 4.503, 16.292], [8.054, 4.069, 22.506], [10.38, 9.552, 18.451], [9.175, 6.619, 17.304], [1.287, 3.979, 18.697], [7.72, 9.318, 20.693], [0.759, 2.471, 13.061], [3.943, 2.312, 22.09], [9.2, 2.317, 22.07], [10.493, 7.567, 22.437], [8.052, 0.57, 22.505], [10.449, 5.816, 20.483], [3.942, 5.812, 22.088], [5.195, 9.318, 20.507], [0.845, 1.65, 16.481], [2.528, 0.535, 16.566], [2.795, 7.562, 22.506], [8.743, 9.232, 17.319], [2.796, 4.062, 22.506], [5.239, 7.564, 22.463], [1.364, 0.562, 20.971], [6.644, 5.74, 16.914], [0.89, 6.075, 14.931], [1.364, 4.062, 20.968], [3.561, 7.533, 18.732], [2.795, 0.562, 22.511], [7.622, 3.924, 17.205], [9.2, 5.816, 22.07], [2.677, 4.258, 16.868], [6.334, 4.066, 18.87], [10.494, 4.064, 22.439], [0.997, 7.641, 18.856], [10.491, 0.567, 22.438], [5.239, 4.066, 22.464], [6.304, 7.605, 18.742], [5.196, 2.319, 20.507], [6.284, 0.502, 18.884], [6.123, 9.476, 16.807], [4.911, 9.265, 18.404], [6.321, 2.294, 16.998], [2.478, 2.311, 20.692], [7.492, 7.675, 16.974], [1.363, 7.563, 20.968], [9.199, 9.316, 22.07], [7.626, 0.551, 17.265], [7.722, 5.818, 20.691], [1.69, 6.531, 16.869], [9.206, 4.133, 18.491], [8.054, 7.567, 22.505], [6.608, 4.068, 20.989], [10.449, 9.317, 20.483], [3.808, 0.463, 18.198], [1.142, 0.637, 18.863], [2.643, 4.803, 14.567], [7.03, 5.767, 14.135], [7.937, 0.441, 15.223], [4.728, 8.631, 14.828], [9.886, 2.739, 14.967], [8.067, 4.099, 15.241], [4.886, 6.424, 13.885], [4.067, 5.621, 16.67], [3.62, 8.68, 16.722], [2.805, 1.154, 12.664], [2.453, 7.248, 14.1]]}, "notes_on_the_results": {"known_limit": "Where our DFT code holds a lanthanide's 4f shell in the core, it uses pslibrary's PAW files with an added f projector. That projector was set by agreement with VASP, so a repeat in VASP isn't wholly independent. "}, "run_times": ["melt and quench of 2 cells with the learned potential PET-MAD, 64 runs (154 atoms): 2,962 to 6,970 s each on 4 vCPUs (AMD EPYC).", "r²SCAN relaxation in our DFT code, 128 runs (154 atoms): 125 to 928 s each on 16 vCPUs (AMD EPYC, Intel Xeon).", "HSE06 single point in our DFT code, 4 runs (154 atoms): 391 to 704 s each on 16 vCPUs (AMD EPYC, Intel Xeon)."]}